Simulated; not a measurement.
{"formula": "NdB3O6", "space_group": "C2/c", "property": "point defect", "of": {"defect": "interstitial H"}, "method": {"name": "HSE06 supercell at one k-point, with the atoms held where r²SCAN left them after a search in PBEsol, and corrected for its size", "program": "VASP 6.6.1, with our DFT code for the band gap and the permittivities, and pydefect 0.10.1 for the correction", "known_error": "Hydrogen's levels were 0.09 eV from measured ones on average in eight semiconductors, though in wide gaps it came out deep where a shallow state is also seen."}, "notes": ["Charges from +1 to −1 were calculated, in a supercell of 80 atoms whose images lie 9.8 Å apart. There, at one mean-value k-point, away from Γ, VASP relaxed eleven defect structures with PBEsol, and then, with r²SCAN, the best at each charge that the defect held. A relaxation stops, often at its first step in the second functional, once it is predicted to gain under 4 meV more in the first or 8 meV in the second, and that gain is counted. One that runs out of steps may have up to 50 meV left. The size correction (after Kumagai and Oba) uses a static permittivity of 7.7 to 8.6 by axis.", "Only its likeliest places were calculated, so a lower one may have been missed. Only the nearest neighbours are listed, so longer bonds may be left out.", "The remaining notes are on the crystal's structure and ground state.", "A real form can lie above another if it is made at high pressure or temperature. DFT can also misrank two forms, as r²SCAN puts rutile above anatase, and hcp Co above bcc.", "Nd is calculated as trivalent, with its 4f electrons held in the core, so their moment and levels are left out. Its PAW file is pslibrary's, regenerated with an added f projector that was set by agreement with VASP.", "The gap in r²SCAN is usually too narrow, but the 4f levels that are left out, above all Pr's and Tb's, can really lie inside a wide gap, and make the real one narrower still."], "caution": "Some of these results are doubtful; see the notes after them.", "structure": {"cell": {"a": 9.8, "b": 8.102, "c": 6.37, "beta": 126.56}, "sites": [["Nd", "4e", 0, 0.1984, 0.25], ["B", "4e", 0, 0.7791, 0.25], ["B", "8f", 0.2254, 0.433, 0.0839], ["O", "8f", 0.1022, 0.3123, 0.9926], ["O", "8f", 0.1056, 0.1118, 0.712], ["O", "8f", 0.2006, 0.4121, 0.5009]], "relaxed_in": "r²SCAN", "starting_structure": "a measured one from the Crystallography Open Database"}, "values": {"host_band_gap_eV": 7.38, "stable_charges": [1, -1], "transition_levels": [{"charges": "+1/-1", "above_valence_band_eV": 3.65, "below_conduction_band_eV": 3.73}]}, "ground_state": {"method": "r²SCAN", "program": "our DFT code", "energy_above_hull_meV_per_atom": 11, "magnetic_order_without_4f_moments": "none"}, "notes_on_the_results": {"notes": ["VASP then ran HSE06 on four of the defect's structures and on the perfect cell, with the atoms held. Those are the states that were stable in r²SCAN or might become so, and the hybrid hasn't tested any other charge. The valence-band top is the perfect cell's highest level, moved by r²SCAN's step from its k-point to the true top, and the gap of 7.4 eV is HSE06's by our DFT code. The 4f electrons of Nd are held in the core, so any band edge, level or trapping that they would bring is left out.", "As the Fermi level rises through the gap, the defect's charge goes from +1 to −1. (+1/−1) lies 3.65 eV above the valence-band top and 3.73 eV below the conduction-band bottom. It takes more than one electron at once (negative U), and there the charge 0 lies 1.64 eV higher.", "Counting from the valence-band top, the study from r²SCAN's energies, in the same gap, has (+1/−1) at 3.58 eV.", "At a charge of +1, it has 1 O at 1.00 Å. At a charge of −1, it has 1 B at 1.23 Å, and one O atom has moved 0.8 Å away from it.", "HSE06 often makes so wide a gap too narrow, by a few tenths of an eV or, in the widest, by over 2 eV, so levels may lie further from one edge or both than is given, and one just inside the true gap may be missed.", "The remaining notes are on the crystal's structure and ground state.", "The crystal lies 11 meV per atom above another structure of this formula, one from the Materials Project in space group Pnma."]}, "run_times": {"this_property": ["Our DFT code, r²SCAN single point (20 atoms, 48 k-points): 6 s on 4 vCPUs (AMD EPYC).", "Our DFT code, HSE06 single point with band energies (20 atoms, 3×3×3 k-mesh, bands at 5 k-points): 58 s on 16 vCPUs (AMD EPYC).", "Our DFT code, r²SCAN single point with band energies (20 atoms, 100 k-points, bands at 4 k-points): 16 s on 4 vCPUs (AMD EPYC).", "Our DFT code, r²SCAN DFPT Γ-point phonons, permittivity and Born charges with their ground state (20 atoms, 48 k-points): 4.6 min on 16 vCPUs (AMD EPYC).", "pydefect, finite-size charge corrections, 23 runs: 1 to 5 s each on 4 vCPUs, summing to 63 s.", "Its runs, timed or not, include those on the perfect crystal, and the semilocal search for the defect's structures."]}}